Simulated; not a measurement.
{"formula": "ScNi6Zn6", "space_group": "Immm", "property": "relaxed structure and formation energy", "method": {"name": "r²SCAN", "program": "dft", "known_error": "On alloys and other crystals with few anions or none in our tests, it missed measured formation enthalpies by 0.05 eV per atom and volumes by 1.5% on average. Its competing phases and elements may have used any of our builds. Put on one zero, their energies agreed within 0.13 meV per atom in nine of ten, but about one magnetic run in fifty ended in another state."}, "notes": ["A learned potential took the relaxation's first steps, and DFT finished it. No distortion of lower symmetry was looked for, except any that an order of spins or orbitals brings, so the crystal may be unstable against one.", "The hull is built from a list of measured and predicted phases of these elements, in the same method. Most of those were relaxed by a learned potential and then loosely by DFT, which in a few left the potential's cell as it was.", "In our tests the cohesive energies of 22 transition metals missed by 0.4 eV per atom on average, and a compound carries its elements' errors in proportion.", "The states at the Fermi level are averaged over about 0.1 eV.", "A label such as Ni1 counts that element's sites, in the structure's order.", "The formation energy is relative to hcp Sc (ferromagnetic in r²SCAN, unlike the real metal; the moments lower that metal by about 40 meV per Sc atom), ferromagnetic fcc Ni and hcp Zn.", "Our list of phases has no other structure of this formula, so none was compared."], "values": {"formation_energy_eV_per_atom": -0.271, "energy_above_hull_meV_per_atom": 41, "cohesive_energy_eV_per_atom": 3.41, "band_gap_eV": 0.0, "states_at_fermi_level_per_eV_per_atom": 0.47, "unenhanced_sommerfeld_coefficient_mJ_per_K2_per_mol_of_atoms": 1.11, "density_g_per_cm3": 7.89, "volume_Å3_per_atom": 12.79, "magnetic_order": "none", "dimensions_of_bonding": 3, "is_polar": false, "nearest_neighbours_Å": {"Ni–Zn": 2.41, "Ni–Ni": 2.43, "Sc–Zn": 2.73}, "neighbours": {"Sc": "8 Zn (2 at 2.73 and 6 at 2.93 Å) and 12 Ni (4 at 3.06 and 8 at 3.17 Å)", "Ni1": "4 Ni at 2.44 Å, 6 Zn (2 at 2.48, 2 at 2.54 and 2 at 2.58 Å) and 2 Sc at 3.06 Å [distorted icosahedron]", "Ni2": "6 Zn (2 at 2.41, 2 at 2.50 and 2 at 2.53 Å), 4 Ni (2 at 2.43 and 2 at 2.44 Å) and 2 Sc at 3.17 Å [icosahedron]", "Zn1": "6 Ni (4 at 2.53 and 2 at 2.58 Å), 7 Zn (1 at 2.65, 2 at 2.90 and 4 at 3.05 Å) and 1 Sc at 2.73 Å", "Zn2": "6 Ni (4 at 2.50 and 2 at 2.54 Å), 7 Zn (1 at 2.57, 2 at 2.75 and 4 at 3.05 Å) and 1 Sc at 2.93 Å", "Zn3": "6 Ni (4 at 2.41 and 2 at 2.48 Å), 4 Zn (2 at 2.75 and 2 at 2.90 Å) and 2 Sc at 2.93 Å"}, "lowest_mixture_of_other_formulas": [{"formula": "NiZn", "space_group": "P4/mmm", "share_of_atoms": 0.538, "formation_energy_eV_per_atom": -0.254, "structure_is_from": "the Materials Project"}, {"formula": "ScNi2Zn3", "space_group": "Imm2", "share_of_atoms": 0.346, "formation_energy_eV_per_atom": -0.379, "structure_is_from": "our own calculations"}, {"formula": "ScNi4Zn", "space_group": "F-43m", "share_of_atoms": 0.115, "formation_energy_eV_per_atom": -0.384, "structure_is_by_analogy": true}], "energy_above_that_mixture_meV_per_atom": 41}, "structure": {"cell": {"a": 4.859, "b": 8.117, "c": 8.429}, "sites": [["Sc", "2a", 0, 0, 0], ["Ni", "4h", 0, 0.2701, 0.5], ["Ni", "8k", 0.25, 0.25, 0.25], ["Zn", "4g", 0, 0.3369, 0], ["Zn", "4i", 0, 0, 0.3475], ["Zn", "4j", 0.5, 0, 0.1941]], "relaxed_in": "r²SCAN", "before_relaxation": {"source": "a calculated one from the Alexandria database", "space_group": "Immm", "cell": {"a": 4.918, "b": 8.241, "c": 8.552}, "sites": [["Sc", "2a", 0, 0, 0], ["Ni", "4h", 0, 0.2697, 0.5], ["Ni", "8k", 0.25, 0.25, 0.25], ["Zn", "4g", 0, 0.3367, 0], ["Zn", "4i", 0, 0, 0.3467], ["Zn", "4j", 0.5, 0, 0.192]]}}, "notes_on_the_results": {"notes": ["The relaxed crystal is itself among the listed phases, one from Alexandria.", "No lower state came from starting with parallel or opposed spins."]}, "run_times": {"relaxation_and_ground_state": ["The learned potential PET-OMat, first guess at the structure, which DFT may not use (13 atoms): 10 s on 4 vCPUs (AMD EPYC).", "r²SCAN single point, 11 runs: from 8 s (13 atoms, 180 k-points, light settings) to 85 s (13 atoms, 180 k-points, spin-polarised, light settings) on 4 vCPUs, summing to 7.0 min.", "r²SCAN relaxation (13 atoms, 256 k-points, 6 steps): 33 s on 4 vCPUs (Intel Xeon Platinum 8488C).", "r²SCAN single point with band energies (13 atoms, 288 k-points, bands at 228 k-points): 31 s on 4 vCPUs (Intel Xeon 6975P-C).", "Together these used 33 vCPU-minutes."]}}